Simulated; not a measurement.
{"formula": "Cu2ZnO4", "space_group": "Fd-3m", "property": "electric field gradients and quadrupole couplings", "method": {"name": "r²SCAN", "program": "dft", "known_error": "In our tests on 74 crystals, none a known magnet or with a U, 83 quadrupole couplings lay typically 10% from the measured ones, but small ones can be far off, and in four salts with nearly degenerate d orbitals Fe's Mössbauer splittings were mostly 1.6 to 3 times too large."}, "notes": ["The gradients are for atoms at rest. Vzz is the tensor's principal value of largest size. A coupling is the size of eQVzz/h, for the isotope's tabulated quadrupole moment Q (Stone, IAEA, INDC(NDS)-0833, 2021).", "The gradients are those of the magnetic state, whose order, uneven filling of the orbitals or slight distortion can give a site a gradient or an asymmetry that the structure's symmetry forbids. Where it makes a site's atoms differ, the largest is given. An NQR line leaves out the hyperfine field of that order, which would split it.", "The remaining notes are on the crystal's structure and ground state.", "A non-collinear magnetic order, of which none was calculated, may be lower.", "r²SCAN can choose the wrong magnetic order, or give one to a crystal that really has none."], "caution": "The crystal's structure or ground state is in some doubt; see the notes after the results.", "values": {"sites": {"Cu": {"Vzz_1e21_V_per_m2": -1.03, "asymmetry": 0.0, "Vzz_axis": "along ⟨111⟩", "isotope": "63Cu", "quadrupole_coupling_size_MHz": 5.47, "highest_NQR_line_MHz": 2.73}, "Zn": {"Vzz_1e21_V_per_m2": 0.0}, "O": {"Vzz_1e21_V_per_m2": 1.51, "asymmetry": 0.0, "isotope": "17O", "quadrupole_coupling_size_MHz": 0.935, "highest_NQR_line_MHz": 0.28}}}, "structure": {"origin_choice": 2, "cell": {"a": 8.268}, "sites": [["Cu", "16c", 0, 0, 0], ["Zn", "8b", 0.375, 0.375, 0.375], ["O", "32e", 0.239, 0.239, 0.239]], "relaxed_in": "r²SCAN", "starting_structure": "a calculated one from the Materials Project"}, "ground_state": {"method": "r²SCAN", "program": "dft", "energy_above_hull_meV_per_atom": 0, "magnetic_order": "ferromagnetic"}, "notes_on_the_results": {"notes": ["By Löwdin's projections, Cu's d orbitals hold 9.01 electrons, and dxy + dx²−y² − (dxz + dyz)/2 − dz² is +0.02, with z along the axis of Vzz. These counts move charge from anions to cations, so they compare only between sites with like neighbours, and to about 0.03 electron. A positive imbalance makes Vzz more positive, but uneven p orbitals, which aren't counted, often outweigh it.", "The remaining notes are on the crystal's structure and ground state.", "Without a U, the gap in r²SCAN of a compound with moments on an open d shell can be several times too narrow."]}, "run_times": {"this_property": ["r²SCAN single point with electric field gradients (14 atoms, 8×8×8 k-mesh, spin-polarised): 36 s on 4 vCPUs (AMD EPYC).", "r²SCAN single point (14 atoms, 8×8×8 k-mesh, spin-polarised): 28 s on 4 vCPUs (AMD EPYC).", "Together these used 4.3 vCPU-minutes."]}}